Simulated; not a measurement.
{"formula": "Sr2Ni5Cu12", "space_group": "R-3m", "property": "plasma frequency and Fermi velocity", "method": {"name": "r²SCAN", "program": "The DFT code and BoltzTraP2 26.3.1", "known_error": "In our tests on 28 metals, its plasma frequencies missed the measured ones by 13% in the median and were mostly too high, most of all in the magnets Fe and FeSn, at 1.7 and 2.6 times the measured."}, "notes": ["BoltzTraP2 interpolated the bands from 1794 irreducible k-points. The sums over the Fermi surface are at 300 K, without spin–orbit coupling. The plasma frequency is Drude's, unscreened. All electrons are taken to have one mean free path λ, which isn't calculated. Correlations that make electrons heavier are left out.", "These are the figures of the magnetic order that is given, and can change much with that order."], "caution": "The crystal's structure or ground state is in some doubt; see the notes after the results.", "values": {"plasma_frequency_eV": 3.6, "rms_fermi_velocity_1e5_m_per_s": 3.99, "resistivity_times_mean_free_path_1e-16_ohm_m2": 16.4, "lowest_plasma_frequency_eV": 3.35, "highest_plasma_frequency_eV": 4.06, "resistivity_times_mean_free_path_along_best_axis_1e-16_ohm_m2": 13.5, "resistivity_times_mean_free_path_along_worst_axis_1e-16_ohm_m2": 18.5, "spin_polarisation_of_current_percent": 29}, "structure": {"cell": {"a": 8.512, "c": 12.374}, "sites": [["Sr", "6c", 0, 0, 0.3408], ["Ni", "6c", 0, 0, 0.095], ["Ni", "9d", 0.5, 0, 0.5], ["Cu", "18f", 0.2851, 0, 0], ["Cu", "18h", 0.161, 0.839, 0.1766]], "relaxed_in": "r²SCAN", "starting_structure": "a calculated one from the Alexandria database"}, "ground_state": {"method": "r²SCAN", "program": "dft", "energy_above_hull_meV_per_atom": 28, "magnetic_order": "ferromagnetic"}, "notes_on_the_results": {"notes": ["The plasma frequency is 3.35 eV in the ab plane and 4.06 along c, with a root mean square of 3.60.", "The resistivity times λ is 18.5 × 10⁻¹⁶ Ω m² in the ab plane and 13.5 along c, with a harmonic mean of 16.4.", "The mean plasma frequency is 2.90 eV for the majority spin and 2.14 eV for the minority spin, which add in squares. In these sums the two spins have 0.19 and 0.23 states per eV and atom, with root-mean-square velocities of 4.78 and 3.20 × 10⁵ m/s. With one relaxation time, the current's spin polarisation is 29%, in favour of the majority spin.", "The remaining notes are on the crystal's structure and ground state.", "DFT often gives a metal weak moments that the real one lacks, so this one's may not be real."]}, "run_times": {"this_property": ["r²SCAN single point with band energies, 23 runs (19 atoms, 400 k-points, spin-polarised): from 45 s (bands at 50 k-points) to 3.4 min (bands at 225 k-points) on 16 vCPUs, summing to 42 min.", "BoltzTraP2, band interpolation and Boltzmann transport, 5 runs (19 atoms): from 4 s (16 bands, 50 irreducible k-points) to 23 s (17 bands, 1,794 irreducible k-points) on 4 vCPUs (AMD EPYC), summing to 50 s.", "Together these used 11 vCPU-hours."]}}